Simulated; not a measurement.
{"fragment": "Co(tmeda)", "formula": "CoC6H16N2", "abbreviations": {"tmeda": "tetramethylethylenediamine, C6H16N2"}, "face": "Co(0001)", "about": "Part of a network of reactions for the thermal atomic layer deposition of Co on itself. The slab was cut from the crystal at rev-vdW-DF2's lattice (a = 2.478, c = 4.003 Å), and is 6.0 Å thick, with its lowest 50% of atoms held. It's a magnet in rev-vdW-DF2, with up to 1.7 μB on an atom, and the learned potentials that proposed its structures take no spin. In rev-vdW-DF2's tests of this slab with Cl, CO and an adatom, a finer k-mesh than the energies' moved an energy of adsorption by up to 0.02 eV (1.2%), a wider cell (where the site was the same) by 0.01 eV (0.7%), and more held layers by 0.02 eV (0.9%), where the percentages are of those energies' mean size. r²SCAN+rVV10 makes the clean slab a stronger magnet than rev-vdW-DF2 does (1.80 μB an atom against 1.67), and can stand apart on it: counted from CH₄ and H₂, it puts a C atom 0.67 eV higher, against at most 0.13 on the pure metals without spin.", "method": "Plane-wave PAW DFT. rev-vdW-DF2 made the structures and vibrations, from starts that learned potentials proposed, and r²SCAN+rVV10, optB88-vdW and RPBE are single points on those structures. optB88-vdW is close kin to rev-vdW-DF2, so their agreement shows little, and RPBE has no dispersion, so it binds large fragments too weakly. A star marks what is adsorbed. Each fragment is alone in its cell on a clean face, where a film that grows is crowded and rough. Energies are electronic, with no zero-point energy unless they say so. The slab is Co64, with its lowest 32 atoms held, in a cell of 0.85 nm² by 25 Å, with a dipole correction. Its k-mesh is 2×2 shifted for structures and 3×3 shifted for energies, which are extrapolated from a Gaussian smearing of 0.2 eV. Each energy had a search for lower electronic states. rev-vdW-DF2's also tested for a magnet, and the other methods have spin only where it found one. Free molecules and solids were relaxed in rev-vdW-DF2 too, in cells and meshes of their own, and each method has one cutoff for them and the slab. Atoms count as bonded within 1.22 times the sum of their covalent radii plus 0.1 Å, and hollows of different stacking aren't told apart. Wavenumbers are with the slab held still, so by the reduced mass the stretch of a bond to one of its atoms is too low, by up to about half where that atom is much the lighter.", "search": "The learned potential PET-MAD relaxed 112 starts, which were made by docking it at random sites. It then tried 96 changes to the lowest. Another learned potential relaxed 144 more starts. DFT relaxed 5 of the proposed structures.", "known_errors": ["Against 9 binding energies of H, O and small molecules on Ru, Rh and Ir, derived from measurements, the mean absolute error was 0.33 eV (29% of the mean size) in rev-vdW-DF2, 0.49 (43%) in r²SCAN+rVV10, 0.33 (29%) in optB88-vdW and 0.29 (25%) in RPBE. In rev-vdW-DF2, all of them were too strong. RPBE's error is mostly that of NH₃ and two alkanes, which it binds too weakly or not at all. In rev-vdW-DF2, 7 differences between them of over 0.2 eV (0.61 on average) were 25% off, and 100% had the right sign. So rev-vdW-DF2 missed our pass mark (0.2 eV and 25%, with differences under 50% off and 85% right in sign). Trends between faces are barely tested. No measured case had a halogen, a precursor or a large ligand, or was on Mo or a compound.", "In all 26 whole reactions that were checked against tabulated enthalpies (of metal halides, carbonyls and RuO₄), all four methods put the way from the gaseous precursor to the film too far uphill, by a mean 1.6 to 1.9 eV a molecule (47% to 57% of the mean size). Their spread doesn't show this error, and how it's shared among the steps is unknown.", "A random 75 early fragments were searched again, about three times as hard and from another seed. In rev-vdW-DF2 that found a state over 0.1 eV lower (3% of a mean formation energy) in 6 of them, by at most 0.8 eV. The larger ones among them had had about 50 to 65 starts on PET-MAD, where later ones have 112."], "first_starts_that_became_something_else_on_PET-MAD": {"CoH(CH3N(CH2)CH2CH2N(CH3)CH3)*": 3}, "formation_energy_eV": {"reaction": "Co(solid) + 6 CH4(g) + 2 NH3(g) → Co(tmeda)* + 7 H2(g)", "rev-vdW-DF2": 4.53, "r²SCAN+rVV10": 4.8, "optB88-vdW": 4.3, "RPBE": 7.28, "range": "2.98 eV, 57% of their mean size (0.50 eV without RPBE)", "signs": "agree"}, "in_rev-vdW-DF2": {"bonded": "Co to 3 Co", "bonds_to_the_slab_Å": {"Co1–Co(s)": [2.28, 2.31, 2.32]}, "own_bonds_Å": {"Co1–N6": 2.2, "C2–N6": 1.48, "N6–C7": 1.48, "N6–C11": 1.48, "C11–C14": 1.51, "Co1–N17": 2.21, "C14–N17": 1.48, "N17–C18": 1.48, "N17–C22": 1.48}, "bader_charge_e": 0.39, "bader_charges_e": {"Co1": 0.35, "C2": 0.29, "N6": -0.96, "C7": 0.29, "C11": 0.31, "C14": 0.32, "N17": -0.95, "C18": 0.29, "C22": 0.28}, "work_function_eV": {"clean": 5.21, "with_it": 2.85}, "d_band_centre_of_the_bonded_atoms_when_clean_eV": -1.39, "moment_of_the_cell_μB": {"clean": 106.89, "with_it": 108.43}, "largest_move_of_a_slab_atom_Å": 0.06, "wavenumbers_cm-1": "43 46 54 67 92 111 117 152 170 191 196 240 255 273 285 288 296 365 380 431 439 450 462 582 760 784 923 931 989 994 1003 1026 1053 1075 1078 1106 1139 1163 1196 1218 1220 1264 1265 1333 1365 1381 1383 1406 1411 1414 1416 1418 1424 1431 1435 1436 1442 1451 1453 2855 2856 2861 2864 2870 2882 2943 2957 2963 2973 2978 2992 3014 3016 3020 3023", "structure_Å": "Co1 0.00 0.00 1.81; C2 2.19 -1.08 3.57; H3 2.57 -1.57 4.49; H4 2.47 -0.02 3.57; H5 2.67 -1.54 2.69; N6 0.73 -1.24 3.46; C7 0.42 -2.68 3.33; H8 -0.66 -2.82 3.19; H9 0.94 -3.09 2.45; H10 0.75 -3.23 4.24; C11 0.05 -0.72 4.67; H12 -0.98 -1.10 4.66; H13 0.54 -1.10 5.59; C14 0.05 0.80 4.67; H15 -0.45 1.17 5.59; H16 1.08 1.18 4.68; N17 -0.62 1.33 3.47; C18 -0.28 2.77 3.34; H19 -0.82 3.20 2.48; H20 0.79 2.89 3.16; H21 -0.58 3.31 4.26; C22 -2.09 1.20 3.57; H23 -2.38 0.14 3.59; H24 -2.55 1.65 2.68; H25 -2.46 1.71 4.48; Co(s) -1.23 -0.73 0.04; Co(s) 1.32 -0.73 0.04; Co(s) 0.05 1.48 0.03"}, "run_times": ["a search for a fragment's poses with the learned potential PET-MAD (89 atoms): 825 s on 16 vCPUs (AMD EPYC).", "relaxations with a learned potential, and not DFT (89 atoms): 21 s on one shared H100.", "rev-vdW-DF2 relaxation of a slab, 6 runs (64 to 89 atoms): 82 to 880 s each on 16 vCPUs (AMD EPYC, Intel Xeon).", "rev-vdW-DF2 single point on a slab, with a search for lower electronic states, 3 runs (64 to 89 atoms): 125 to 431 s each on 16 vCPUs (AMD EPYC, Intel Xeon).", "r²SCAN+rVV10 single point on a slab, with a search for lower electronic states, 2 runs (64 to 89 atoms): 301 to 713 s each on 16 vCPUs (AMD EPYC, Intel Xeon).", "optB88-vdW single point on a slab, with a search for lower electronic states, 2 runs (64 to 89 atoms): 136 to 276 s each on 16 vCPUs (AMD EPYC, Intel Xeon).", "RPBE single point on a slab, with a search for lower electronic states, 2 runs (64 to 89 atoms): 103 to 358 s each on 16 vCPUs (AMD EPYC, Intel Xeon).", "rev-vdW-DF2 force constants of an adsorbate by finite differences in the DFT code, 5 runs (89 atoms): 765 to 2,017 s each on 16 vCPUs (AMD EPYC, Intel Xeon)."]}